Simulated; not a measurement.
{"formula": "C8H9F8N4NiSb", "space_group": "P4/nmm", "property": "orbital make-up of the electronic states", "method": {"name": "r²SCAN+rVV10, with Löwdin's projections of the states", "program": "our DFT code", "known_error": "In our tests on 61 crystals, our DFT code and VASP agreed within 0.05 eV on a centre and 1 point on a share nine times in ten, but another choice of orbitals often changes a share by 10 to 60% of itself, and typically moves a centre by 0.1 eV, or by 0.3 for an early metal's d and 0.7 for a metal's p."}, "notes": ["Our DFT code projects the states on free atoms' orbitals, made orthogonal by Löwdin's method, and our own script averages over energy, so counts and shares are approximate.", "A shell's centre is the mean energy of the middle 80% of its filled states, over all its element's atoms, and its marks are the means around their 10% and 90% points. Its count includes its share of the bonds, so a formally empty shell has one too.", "What a shell has below the lowest energy that is counted, as in the 2s bands of N, O and F, is left out, so its count can be short.", "Energies are from the valence-band top, and states are counted down to −12 eV, or −17 for Sb 5s. A shell may have gaps between its marks, so its centre is a mean and needn't be a level. Weight in a distant band can pull a mark far out, and the centre too.", "The shares of the highest filled and the lowest empty state are means over any states that are degenerate with them. Those within 0.3 eV can differ, since a flatter band nearby can outweigh that state.", "The rest of the states lies in shells that aren't named, such as most elements' outer s, or in no orbital, as between the atoms. Most metals' empty p shells aren't projected on, so their neighbours' counts and shares take in part of that weight.", "These states are calculated without spin–orbit coupling, which would split Sb 5p.", "The remaining notes are on the crystal's structure and ground state.", "Without a U, the gap in r²SCAN+rVV10 of a compound with moments on an open d shell can be several times too narrow.", "r²SCAN+rVV10 can choose the wrong magnetic order, or give one to a crystal that really has none."], "structure": {"origin_choice": 2, "cell": {"a": 9.774, "c": 6.394}, "sites": [["Ni", "2a", 0.75, 0.25, 0], ["Sb", "2c", 0.25, 0.25, 0.4042], ["C", "16k", 0.0254, 0.5747, 0.1702], ["N", "8g", 0.1003, 0.8997, 0], ["H", "2b", 0.75, 0.25, 0.5], ["H", "16k", 0.0463, 0.6338, 0.3092], ["F", "2c", 0.25, 0.25, 0.1102], ["F", "2c", 0.25, 0.25, 0.699], ["F", "4f", 0.75, 0.25, 0.3227], ["F", "8i", 0.25, 0.0554, 0.4073]], "relaxed_in": "r²SCAN+rVV10", "starting_structure": "a measured one from the Crystallography Open Database"}, "values": {"filled_shells": {"Ni 3d": {"electrons_per_atom": 8.2, "centre_eV": -1.88, "lower_mark_eV": -4.8, "upper_mark_eV": -0.8}, "Sb 5s": {"electrons_per_atom": 0.6, "centre_eV": -9.98, "lower_mark_eV": -10.1, "upper_mark_eV": -9.9}, "Sb 5p": {"electrons_per_atom": 0.8, "centre_eV": -6.84, "lower_mark_eV": -7.1, "upper_mark_eV": -5.6}, "C 2p": {"electrons_per_atom": 2.4, "centre_eV": -5.44, "lower_mark_eV": -8.7, "upper_mark_eV": -1.8}, "N 2p": {"electrons_per_atom": 3.2, "centre_eV": -5.0, "lower_mark_eV": -8.6, "upper_mark_eV": -2.3}, "H 1s": {"electrons_per_atom": 0.6, "centre_eV": -6.49, "lower_mark_eV": -8.9, "upper_mark_eV": -3.8}, "F 2p": {"electrons_per_atom": 5.6, "centre_eV": -4.67, "lower_mark_eV": -7.3, "upper_mark_eV": -3.6}}, "shares_within_0.3_eV_of_the_valence_band_top_percent": {"N 2p": 38, "Ni 3d": 37, "C 2p": 8, "H 1s": 4, "the rest": 13}, "shares_within_0.3_eV_of_the_conduction_band_bottom_percent": {"N 2p": 51, "C 2p": 40, "Ni 3d": 3, "F 2p": 1, "Sb 5s": 1, "the rest": 3}, "shares_of_the_highest_filled_state_percent": {"N 2p": 39, "Ni 3d": 36, "C 2p": 8, "H 1s": 4, "the rest": 13}, "shares_of_the_lowest_empty_state_percent": {"N 2p": 48, "C 2p": 37, "Ni 3d": 6, "Sb 5s": 3, "F 2p": 2, "the rest": 4}}, "ground_state": {"method": "r²SCAN+rVV10", "program": "our DFT code", "energy_above_hull_meV_per_atom": 199, "magnetic_order": "antiferromagnetic"}, "run_times": {"this_property": ["Our DFT code, r²SCAN+rVV10 single point with density of states (124 atoms, 3×3×3 k-mesh, 180-point k-mesh for the density of states, spin-polarised): 6.2 min on 16 vCPUs (AMD EPYC)."]}}